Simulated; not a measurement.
{"formula": "Ca6Sb3O2", "space_group": "I4/mmm", "property": "Mössbauer parameters", "of": {"nucleus": "121Sb"}, "method": {"name": "r²SCAN+rVV10", "program": "dft", "known_error": "In our tests its isomer shifts missed 16 measured ones by 0.5 mm/s on average, and its quadrupole couplings missed 83 measured ones of various elements, three of them Sb's, by 10% in the median."}, "notes": ["The parameters are for atoms at rest. Velocities are for the γ ray of 37.13 keV. The coupling is eQVzz, for the ground level's tabulated quadrupole moment Q of −543 mb (Stone, IAEA, INDC(NDS)-0833, 2021). A site's number counts its element's sites in the structure's order.", "The isomer shift is against InSb, from the density at the nucleus by a straight line that is fitted to the measured shifts of 16 sites. In our tests that line put InSb itself at +0.47 mm/s, and not at zero. How well it ranks similar crystals hasn't been tested.", "Spin–orbit coupling is left out, which can move the gradients at and beside Sb. In our tests it moved some heavy elements' by next to nothing, and Bi's in Bi₂Se₃ by over half."], "caution": "Some of these results are doubtful; see the notes after them.", "structure": {"cell": {"a": 4.676, "c": 25.072}, "sites": [["Ca", "4e", 0, 0, 0.3073], ["Ca", "8g", 0, 0.5, 0.0858], ["Sb", "2a", 0, 0, 0], ["Sb", "4e", 0, 0, 0.1789], ["O", "4e", 0, 0, 0.398]], "relaxed_in": "r²SCAN+rVV10", "starting_structure": "a calculated one from the Alexandria database"}, "values": {"sites": {"Sb1": {"isomer_shift_mm_per_s": 1.47, "quadrupole_coupling_mm_per_s": -1.1, "Vzz_1e21_V_per_m2": 2.52, "asymmetry": 0, "Vzz_axis": "along c"}, "Sb2": {"isomer_shift_mm_per_s": 1.23, "quadrupole_coupling_mm_per_s": 1.17, "Vzz_1e21_V_per_m2": -2.66, "asymmetry": 0, "Vzz_axis": "along c (towards a neighbouring Ca)"}}, "mean_isomer_shift_mm_per_s": 1.31}, "ground_state": {"method": "r²SCAN+rVV10", "program": "dft", "energy_above_hull_meV_per_atom": 85, "magnetic_order": "none"}, "notes_on_the_results": {"notes": ["At Sb1, a coarser mesh of k-points changes the quadrupole coupling by 0.11 mm/s.", "At Sb2, a coarser mesh of k-points changes the quadrupole coupling by 0.09 mm/s.", "By Löwdin's projections, Sb1's valence shell holds 1.54 s and 4.17 p electrons, of which the p orbital along the axis of Vzz holds 1.35 electrons, and the two across it 1.41 each on average; Sb2's valence shell holds 1.58 s and 4.14 p electrons, of which the p orbital along the axis of Vzz holds 1.40 electrons, and the two across it 1.37 each on average. These counts move charge from anions to cations, so they compare only between sites with like neighbours, and to about 0.03 electron. In our tests an imbalance of under 0.2 electron followed the gradient poorly. In a few test crystals an s electron was worth about −19 mm/s of shift, and a p electron +1."]}, "run_times": {"this_property": ["r²SCAN+rVV10 single point with electric field gradients (11 atoms, 675 k-points): 11 s on 16 vCPUs (AMD EPYC).", "r²SCAN+rVV10 single point with electric field gradients (11 atoms, 324 k-points): 30 s on 4 vCPUs (AMD EPYC).", "r²SCAN+rVV10 single point (11 atoms, 324 k-points): 36 s on 4 vCPUs (AMD EPYC).", "Together these used 7.3 vCPU-minutes."]}}